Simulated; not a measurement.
{"reaction": "Mo(NtBu)2(StBu)2 + H2 → Mo(NtBu)2H(StBu) + tBuSH", "what": "Exchange of StBu in bis(tert-butanethiolato)bis(tert-butylimido)molybdenum with H2, in the gas", "ligands": {"NtBu": "tert-butylimido", "StBu": "tert-butanethiolato"}, "about": "Each species is calculated as one uncharged molecule in vacuum, in its lowest form found, whatever its form in a real solid, liquid or vapour. Molecules are chosen to fill series, and some have never been made.", "series": ["Exchange of X in Mo(NtBu)2X2 with H2, in the gas", "Exchange of StBu in Mo(NtBu)2(StBu)2 with a co-reactant, in the gas"], "method": {"program": "The DFT code, in Gaussian basis sets, with all electrons and scalar relativity (X2C).", "structures": "Shapes, conformers and spins were searched with the learned potential OrbMol-v2. The lowest few of each spin were then relaxed in PBE0-D3(BJ), which also gave the harmonic vibrations. That used x2c-TZVPPall on C and H, and the energies' basis on other atoms.", "energies": "Single points on those structures, each with a search for lower electronic states, in x2c-TZVPPall (quadruple zeta from K on) with added diffuse functions, and with no counterpoise correction. Open shells are unrestricted, and so is a singlet where that lowers it. Each species has the spin that is lowest in ωB97M-V, which is the main method. ωB97M(2) is a double hybrid.", "thermal_terms": "An ideal gas at 1 bar, of rigid rotors with PBE0-D3(BJ)'s unscaled harmonic vibrations. The entropy of modes under about 100 cm⁻¹ is damped by Grimme's formula. Only one conformer counts, so entropies and free energies of floppy molecules are rough. All the methods share these terms, and the spin–orbit shift.", "charges_and_bond_orders": "Intrinsic charges and spin populations come from the DFT code's own form of intrinsic atomic orbitals, and bond orders are Wiberg–Mayer indices in similar orbitals.", "spin_orbit_coupling": "Its shift is that of self-consistent two-component PBE0, in a triple-zeta basis with spin–orbit core potentials on heavy atoms. A light degenerate radical has its first-order lowering instead, and a free F, Cl or Br atom has its hydride's shift plus that lowering (an atom's from the DFT code's built-in PBE atom)."}, "check_against_measurements": "This reaction counts as unchecked, as the check had too few cases like it. On 30 measured exchange enthalpies (nearly all the mean, per ligand, of replacing all of a centre's halides, methyls or hydrides with HF or water), ωB97M-V is off by a mean of 5 kJ/mol (11%), and passes the marks that were set beforehand.", "check_of_the_search": "Of 139 random reactions that were searched again, with 2.5 times the effort and other random starts, 0 of 263 species and 2 of 32 saddles came out over 4 kJ/mol lower. The largest fall in a barrier was 41 kJ/mol (13%). The reaction enthalpies moved by a mean of 0.1 kJ/mol (0.04%). That leaves out 1 whose repeat hadn't ended.", "products_less_reactants": {"enthalpy_at_298_K_kJ_per_mol": {"ωB97M-V": 89.9, "PBE0-D3(BJ)": 103.0, "r²SCAN-D4": 108.1, "ωB97M(2)": 105.2}, "agreement": "The 4 values agree on its sign. They span 18 kJ/mol, or 20% of ωB97M-V's.", "its_parts_kJ_per_mol": {"ωB97M-V electronic energy": 86.5, "spin–orbit shift": 0.0, "PBE0-D3(BJ) zero-point energy": 10.5, "heating to 298 K": -7.1}, "PBE0-D3(BJ)_entropy_at_298_K_J_per_mol_K": 84, "ωB97M-V_Gibbs_energy_at_1_bar_kJ_per_mol": {"298 K": 65, "500 K": 46, "700 K": 27}, "D3(BJ)_dispersion's_part_of_PBE0's_value_kJ_per_mol": 29.9}, "barrier": {"path": "One step, in the reactant's spin, in which one molecule of the co-reactant binds to the centre, and passes a hydrogen to the leaving ligand's donor atom. No other mechanism was searched, and one may be faster.", "search": "It's the lowest found in 48 tries with the learned potential OrbMol-v2, refined in PBE0-D3(BJ). Only the potential's own saddle, which lies close by, was followed downhill to both sides.", "check_against_measurements": "This kind of step is unchecked, as the check had no such case. A check on 9 measured activation energies (of β-hydride elimination from alkyls of B, Al and Ga, and of the decay of SiH4, Si2H6 and GeH4) missed its marks, as only 5 gave a saddle in PBE0. With ωB97M-V added for such saddles, 9 of the same cases give one, and ωB97M-V is off by a mean of 10 kJ/mol (6.3%), and most on Si2H6, whose saddle lies under its products. Its changes between like molecules are 83% off, and too few are clear for a verdict.", "from_the_separate_reactants_to_the_saddle_without_tunnelling": {"enthalpy_at_298_K_kJ_per_mol": {"ωB97M-V": 131.7, "PBE0-D3(BJ)": 118.0, "r²SCAN-D4": 122.9, "ωB97M(2)": 132.6}, "agreement": "The 4 values agree on its sign. They span 15 kJ/mol, or 11% of ωB97M-V's.", "its_parts_kJ_per_mol": {"ωB97M-V electronic energy": 130.3, "spin–orbit shift": 0.1, "PBE0-D3(BJ) zero-point energy": 9.2, "heating to 298 K": -7.8}, "PBE0-D3(BJ)_entropy_at_298_K_J_per_mol_K": -116, "ωB97M-V_Gibbs_energy_at_1_bar_kJ_per_mol": {"298 K": 166, "500 K": 190, "700 K": 215}, "D3(BJ)_dispersion's_part_of_PBE0's_value_kJ_per_mol": -7.9}, "saddle_in_PBE0-D3(BJ)": {"imaginary_wavenumber_cm⁻¹": 688, "breaking": [{"bond": "H–H", "length_Å": 1.012, "order": 0.39}, {"bond": "Mo–S", "length_Å": 2.662, "order": 0.41}], "forming": [{"bond": "S–H", "length_Å": 1.655, "order": 0.43}, {"bond": "Mo–H", "length_Å": 1.842, "order": 0.33}], "moving_hydrogen's_intrinsic_charge_e": 0.1, "centre's_intrinsic_charge_e": 1.1, "atoms_Å": "Mo 0.000 0.000 0.000; C 2.669 1.377 -2.595; C 1.242 1.807 -2.258; C 0.334 1.638 -3.473; C 1.221 3.257 -1.772; N 0.760 1.006 -1.177; H 2.690 0.328 -2.895; H 3.317 1.502 -1.727; H 3.064 1.980 -3.415; H 0.699 2.244 -4.305; H -0.683 1.952 -3.237; H 0.311 0.594 -3.789; H 1.603 3.915 -2.555; H 0.205 3.559 -1.519; H 1.840 3.370 -0.882; C -2.853 -0.558 -2.376; C -2.945 0.016 -0.964; C -3.231 1.515 -1.010; C -4.029 -0.711 -0.169; N -1.690 -0.183 -0.296; H -2.071 -0.051 -2.942; H -2.616 -1.622 -2.339; H -3.804 -0.430 -2.896; H -4.193 1.699 -1.493; H -2.450 2.033 -1.568; H -3.258 1.931 -0.003; H -4.091 -0.316 0.845; H -4.999 -0.585 -0.653; H -3.805 -1.777 -0.109; C 3.046 -0.966 2.695; C 2.624 -1.935 1.602; C 3.191 -1.490 0.265; C 3.103 -3.344 1.928; S 0.770 -2.020 1.553; H 4.139 -0.929 2.745; H 2.667 0.037 2.498; H 2.673 -1.286 3.669; H 2.898 -2.161 -0.545; H 4.283 -1.487 0.321; H 2.874 -0.477 0.006; H 2.816 -4.048 1.146; H 4.193 -3.349 2.019; H 2.681 -3.692 2.872; C -1.045 2.603 3.851; C -0.705 1.228 3.288; C 0.135 0.452 4.291; C -1.983 0.472 2.975; S 0.290 1.577 1.765; H -1.656 3.174 3.150; H -0.140 3.177 4.060; H -1.602 2.490 4.787; H 1.073 0.968 4.499; H 0.364 -0.544 3.915; H -0.417 0.350 5.231; H -2.569 0.354 3.892; H -2.588 1.014 2.247; H -1.775 -0.520 2.575; H 0.458 -1.478 -0.998; H 0.601 -1.901 -0.089"}}, "rates": {"method": "Transition-state theory for this one path, with no tunnelling or recrossing, for a free precursor molecule in 100 Pa of the co-reactant. It's capped where the step or its reverse would outrun the collisions of hard spheres 5 Å across. It's the forward rate alone, in the high-pressure limit, so a small molecule at a reactor's pressure can be far slower, and a surface far faster. The rates aren't checked against measurements, and an error of 10 kJ/mol changes one 8-fold at 300 °C. The methods share their entropies, whose error can be tenfold too, and isn't in the spread.", "200 °C": {"log10_of_the_rate_per_s": {"ωB97M-V": -10.7, "PBE0-D3(BJ)": -9.2, "r²SCAN-D4": -9.7, "ωB97M(2)": -10.8}, "spread_across_methods_in_powers_of_ten": 1.6, "in_ωB97M-V": {"set_by": "the saddle", "ΔH_kJ_per_mol": 129, "log10_of_the_prefactor_of_exp(−ΔH/RT)_per_s": 3.5}}, "300 °C": {"log10_of_the_rate_per_s": {"ωB97M-V": -8.1, "PBE0-D3(BJ)": -6.9, "r²SCAN-D4": -7.3, "ωB97M(2)": -8.2}, "spread_across_methods_in_powers_of_ten": 1.3, "in_ωB97M-V": {"set_by": "the saddle", "ΔH_kJ_per_mol": 128, "log10_of_the_prefactor_of_exp(−ΔH/RT)_per_s": 3.5}}, "400 °C": {"log10_of_the_rate_per_s": {"ωB97M-V": -6.3, "PBE0-D3(BJ)": -5.2, "r²SCAN-D4": -5.6, "ωB97M(2)": -6.4}, "spread_across_methods_in_powers_of_ten": 1.1, "in_ωB97M-V": {"set_by": "the saddle", "ΔH_kJ_per_mol": 127, "log10_of_the_prefactor_of_exp(−ΔH/RT)_per_s": 3.6}}}, "species": [{"species": "Mo(NtBu)2(StBu)2", "name": "bis(tert-butanethiolato)bis(tert-butylimido)molybdenum", "formula": "C16H36MoN2S2", "spin": "singlet", "starts_relaxed": {"by the learned potential": 48, "by DFT, until clearly higher": 2}, "in_PBE0-D3(BJ)": {"bonds_to_the_centre": [{"ligand": "NtBu", "count": 2, "distances_Å": {"Mo–N": 1.728}, "bond_order": 1.85, "relaxed_force_constant_N_per_m": 673, "ligand's_intrinsic_charge_e": -0.3}, {"ligand": "StBu", "count": 2, "distances_Å": {"Mo–S": 2.333}, "bond_order": 0.9, "relaxed_force_constant_N_per_m": 207, "ligand's_intrinsic_charge_e": -0.27}], "angles_degrees": {"N–Mo–N": [114], "N–Mo–S": [102, 111], "S–Mo–S": [118]}, "centre's_charge_e": {"intrinsic": 1.13, "Bader": 2.03}, "dipole_moment_D": 1.69, "highest_filled_level_eV": -6.13, "orbital_gap_eV": 4.66, "zero_point_energy_kJ_per_mol": 1315.7, "entropy_at_298_K_J_per_mol_K": 770, "strongest_harmonic_infrared_bands_[cm⁻¹,km/mol]": [[1186, 176], [1267, 291], [1318, 149], [3045, 198], [3135, 155]], "atoms_Å": "Mo 0.000 0.000 0.000; C 2.840 1.646 -2.420; C 1.319 1.497 -2.400; C 0.844 0.729 -3.630; C 0.663 2.876 -2.342; N 0.953 0.775 -1.215; H 3.325 0.670 -2.459; H 3.181 2.163 -1.522; H 3.152 2.222 -3.293; H 1.146 1.249 -4.542; H -0.243 0.640 -3.626; H 1.271 -0.275 -3.644; H 0.944 3.466 -3.217; H -0.423 2.781 -2.317; H 0.978 3.408 -1.444; C -2.653 -1.278 -2.353; C -2.859 -0.267 -1.226; C -3.157 1.117 -1.796; C -3.999 -0.725 -0.317; N -1.657 -0.211 -0.444; H -1.835 -0.966 -3.001; H -2.406 -2.258 -1.942; H -3.562 -1.368 -2.951; H -4.088 1.100 -2.364; H -2.352 1.436 -2.459; H -3.251 1.850 -0.993; H -4.157 -0.015 0.495; H -4.926 -0.810 -0.888; H -3.768 -1.698 0.118; C 3.157 -1.106 1.002; C 2.532 -2.276 0.260; C 2.967 -2.289 -1.195; C 2.905 -3.587 0.939; S 0.682 -2.207 0.327; H 4.245 -1.224 1.021; H 2.934 -0.158 0.509; H 2.797 -1.050 2.029; H 2.540 -3.143 -1.724; H 4.058 -2.354 -1.257; H 2.646 -1.377 -1.698; H 2.440 -4.437 0.436; H 3.990 -3.720 0.905; H 2.590 -3.592 1.983; C -0.690 1.800 4.298; C -1.154 1.164 2.994; C -1.384 -0.325 3.190; C -2.417 1.845 2.493; S 0.214 1.486 1.787; H -0.492 2.866 4.169; H 0.221 1.324 4.664; H -1.468 1.685 5.058; H -0.465 -0.832 3.485; H -1.755 -0.793 2.277; H -2.132 -0.480 3.974; H -3.233 1.687 3.206; H -2.264 2.918 2.377; H -2.717 1.433 1.530"}}, {"species": "H2", "name": "hydrogen", "formula": "H2", "smiles": "[H][H]", "spin": "singlet"}, {"species": "Mo(NtBu)2H(StBu)", "name": "(tert-butanethiolato)bis(tert-butylimido)hydridomolybdenum", "formula": "C12H28MoN2S", "spin": "singlet", "starts_relaxed": {"by the learned potential": 48, "by DFT, until clearly higher": 2}, "in_PBE0-D3(BJ)": {"bonds_to_the_centre": [{"ligand": "NtBu", "count": 2, "distances_Å": {"Mo–N": 1.721}, "bond_order": 1.92, "relaxed_force_constant_N_per_m": 690, "ligand's_intrinsic_charge_e": -0.27}, {"ligand": "H", "count": 1, "distances_Å": {"Mo–H": 1.713}, "bond_order": 0.78, "relaxed_force_constant_N_per_m": 203, "ligand's_intrinsic_charge_e": -0.24}, {"ligand": "StBu", "count": 1, "distances_Å": {"Mo–S": 2.327}, "bond_order": 0.92, "relaxed_force_constant_N_per_m": 209, "ligand's_intrinsic_charge_e": -0.27}], "angles_degrees": {"H–Mo–N": [101], "H–Mo–S": [117], "N–Mo–N": [114], "N–Mo–S": [108, 115]}, "centre's_charge_e": {"intrinsic": 1.11, "Bader": 2.0}, "dipole_moment_D": 2.43, "highest_filled_level_eV": -6.73, "orbital_gap_eV": 5.0, "zero_point_energy_kJ_per_mol": 1009.1, "entropy_at_298_K_J_per_mol_K": 647, "strongest_harmonic_infrared_bands_[cm⁻¹,km/mol]": [[1270, 302], [1324, 136], [1894, 140], [3047, 129], [3139, 172]], "atoms_Å": "Mo 0.000 0.000 0.000; C 3.153 -2.125 -0.681; C 2.237 -2.106 0.541; C 1.771 -3.521 0.879; C 2.954 -1.486 1.737; N 1.075 -1.326 0.224; H 4.037 -2.733 -0.478; H 3.473 -1.113 -0.934; H 2.631 -2.543 -1.542; H 2.627 -4.155 1.115; H 1.236 -3.956 0.034; H 1.099 -3.504 1.738; H 2.281 -1.420 2.592; H 3.305 -0.483 1.494; H 3.816 -2.096 2.016; C 2.993 2.260 -0.320; C 1.739 2.544 0.504; C 2.065 2.511 1.996; C 1.155 3.903 0.123; N 0.750 1.542 0.220; H 3.749 3.028 -0.141; H 3.412 1.290 -0.053; H 2.752 2.247 -1.383; H 2.454 1.534 2.282; H 1.172 2.710 2.590; H 2.814 3.269 2.233; H 0.896 3.922 -0.936; H 0.252 4.106 0.701; H 1.878 4.697 0.319; H -0.225 -0.029 -1.698; C -2.893 1.939 0.132; C -2.795 1.234 1.476; C -4.184 0.856 1.975; C -2.086 2.113 2.492; S -1.885 -0.376 1.312; H -3.361 1.299 -0.616; H -1.907 2.237 -0.231; H -3.497 2.846 0.236; H -4.131 0.339 2.934; H -4.782 1.762 2.106; H -4.695 0.207 1.263; H -1.085 2.368 2.143; H -1.999 1.610 3.456; H -2.650 3.039 2.635"}}, {"species": "tBuSH", "name": "tert-butanethiol", "formula": "C4H10S", "smiles": "CC(C)(C)S", "spin": "singlet"}], "run_times": ["search over shapes, conformers and spins, with the learned potential OrbMol-v2, 4 runs (2 to 57 atoms): 10 to 1,208 s each on 4 vCPUs (AMD EPYC).", "PBE0-D3(BJ) relaxations and vibrations, in the DFT code (57 atoms): 1,027 s on 32 vCPUs (AMD EPYC).", "single points in four functionals, with PBE0's charges and bond orders, in the DFT code, 2 runs (57 to 59 atoms): 518 to 540 s each on 32 vCPUs (AMD EPYC).", "PBE0-D3(BJ) relaxations and vibrations, in the DFT code, 2 runs (2 to 15 atoms): 3 to 80 s each on 4 vCPUs (AMD EPYC).", "single points in four functionals, with PBE0's charges and bond orders, in the DFT code, 2 runs (2 to 15 atoms): 10 to 60 s each on 4 vCPUs (AMD EPYC).", "PBE0-D3(BJ) relaxations and vibrations, in the DFT code (44 atoms): 647 s on 16 vCPUs (AMD EPYC).", "single points in four functionals, with PBE0's charges and bond orders, in the DFT code (44 atoms): 303 s on 16 vCPUs (AMD EPYC).", "PBE0 single points without and with spin–orbit coupling, in the DFT code, 2 runs (44 to 57 atoms): 38 to 89 s each on 16 vCPUs (AMD EPYC).", "PBE0 single points without and with spin–orbit coupling, in the DFT code, 2 runs (2 to 15 atoms): 3 to 8 s each on 4 vCPUs (AMD EPYC).", "search for the saddle point, with the learned potential OrbMol-v2 (59 atoms): 3,972 s on 4 vCPUs (AMD EPYC).", "PBE0-D3(BJ) saddle search and vibrations, in the DFT code (59 atoms): 998 s on 32 vCPUs (AMD EPYC).", "PBE0 single points without and with spin–orbit coupling, in the DFT code (59 atoms): 56 s on 32 vCPUs (AMD EPYC)."]}